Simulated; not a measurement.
{"formula": "ScTi5C6", "space_group": "C2/m", "property": "relaxed structure and formation energy", "method": {"name": "r²SCAN", "program": "dft", "known_error": "On alloys and other crystals with few anions or none in our tests, it missed measured formation enthalpies by 0.05 eV per atom and volumes by 1.5% on average. Its competing phases and elements may have used any of our builds. Put on one zero, their energies agreed within 0.13 meV per atom in nine of ten, but about one magnetic run in fifty ended in another state."}, "notes": ["A learned potential took the relaxation's first steps, and DFT finished it. No distortion of lower symmetry was looked for, except any that an order of spins or orbitals brings, so the crystal may be unstable against one.", "The hull is built from a list of measured and predicted phases of these elements, in the same method. Most of those were relaxed by a learned potential and then loosely by DFT, which in a few left the potential's cell as it was.", "In our tests the cohesive energies of 22 transition metals missed by 0.4 eV per atom on average, and a compound carries its elements' errors in proportion.", "The states at the Fermi level are averaged over about 0.1 eV.", "A label such as Ti1 counts that element's sites, in the structure's order.", "Our list of phases has no other structure of this formula, so none was compared."], "structure": {"cell": {"a": 5.364, "b": 9.293, "c": 5.364, "beta": 109.52}, "sites": [["Sc", "2a", 0, 0, 0], ["Ti", "2d", 0, 0.5, 0.5], ["Ti", "4g", 0, 0.333, 0], ["Ti", "4h", 0, 0.1665, 0.5], ["C", "4i", 0.2572, 0, 0.7444], ["C", "8j", 0.2436, 0.3287, 0.7447]], "relaxed_in": "r²SCAN", "before_relaxation": {"source": "a calculated one from the Alexandria database", "space_group": "C2/m", "cell": {"a": 5.37, "b": 9.317, "c": 5.373, "beta": 109.5}, "sites": [["Sc", "2a", 0, 0, 0], ["Ti", "2d", 0, 0.5, 0.5], ["Ti", "4g", 0, 0.3329, 0], ["Ti", "4h", 0, 0.1664, 0.5], ["C", "4i", 0.2569, 0, 0.7444], ["C", "8j", 0.2437, 0.3289, 0.7446]]}}, "values": {"formation_energy_eV_per_atom": -0.863, "energy_above_hull_meV_per_atom": 53, "cohesive_energy_eV_per_atom": 6.96, "band_gap_eV": 0.0, "states_at_fermi_level_per_eV_per_atom": 0.22, "unenhanced_sommerfeld_coefficient_mJ_per_K2_per_mol_of_atoms": 0.52, "density_g_per_cm3": 4.7, "volume_Å3_per_atom": 10.5, "magnetic_order": "none", "dimensions_of_bonding": 3, "is_polar": false, "nearest_neighbours_Å": {"Ti–C": 2.13, "Sc–C": 2.25}, "neighbours": {"Sc": "6 C at 2.25 Å and 12 Ti (2 at 3.09 and 10 at 3.10 Å) [ScC₆ octahedron]", "Ti1": "6 C (2 at 2.13 and 4 at 2.20 Å), 2 Sc at 3.10 Å and 10 Ti at 3.10 Å [TiC₆ octahedron]", "Ti2": "6 C (2 at 2.18 and 4 at 2.19 Å), 9 Ti (2 at 3.09 and 7 at 3.10 Å) and 3 Sc (1 at 3.09 and 2 at 3.10 Å) [TiC₆ octahedron]", "Ti3": "6 C (2 at 2.13, 2 at 2.19 and 2 at 2.20 Å), 10 Ti (1 at 3.09 and 9 at 3.10 Å) and 2 Sc at 3.10 Å [TiC₆ octahedron]", "C1": "5 Ti (1 at 2.13 and 4 at 2.19 Å) and 1 Sc at 2.25 Å", "C2": "5 Ti at 2.13 to 2.20 Å and 1 Sc at 2.25 Å"}, "lowest_mixture_of_other_formulas": [{"formula": "TiC", "space_group": "Fm-3m", "share_of_atoms": 0.833, "formation_energy_eV_per_atom": -0.98, "structure_is_from": "the Materials Project"}, {"formula": "Sc15C19", "space_group": "P4/mnc", "share_of_atoms": 0.091, "formation_energy_eV_per_atom": -0.563, "structure_is_from": "the Materials Project"}, {"formula": "Sc4C3", "space_group": "I-43d", "share_of_atoms": 0.075, "formation_energy_eV_per_atom": -0.641, "structure_is_from": "the Materials Project"}], "energy_above_that_mixture_meV_per_atom": 53}, "notes_on_the_results": {"notes": ["Through its 6 C, Sc shares edges with 12 Ti, and corners with 6 Ti. Through their 6 C, Ti1 and Ti3 each share edges with 2 Sc and 10 Ti, and corners with 2 Sc and 4 Ti (Ti–C–Ti 177°). Through its 6 C, Ti2 shares edges with 3 Sc and 9 Ti, and corners with 6 Ti (Ti–C–Ti 177°).", "The formation energy is relative to hcp Sc (ferromagnetic in r²SCAN, unlike the real metal; the moments lower that metal by about 40 meV per Sc atom), ω-Ti (lower in r²SCAN than its usual form) and graphite.", "No lower state came from starting with parallel spins."]}, "run_times": {"relaxation_and_ground_state": ["The learned potential PET-MAD, first guess at the structure, which DFT may not use (12 atoms): 15 s on 4 vCPUs (Intel Xeon).", "r²SCAN single point, 2 runs (12 atoms): 12 s (80 k-points, spin-polarised) and 13 s (294 k-points, light settings) on 4 vCPUs (AMD EPYC).", "r²SCAN single point, 3 runs (12 atoms): from 5 s (294 k-points, spin-polarised, light settings) to 14 s (9×9×9 k-mesh) on 16 vCPUs (AMD EPYC), summing to 27 s.", "r²SCAN relaxation (12 atoms, 288 k-points, 5 steps): 11 s on 16 vCPUs (AMD EPYC).", "r²SCAN single point with band energies (12 atoms, 360 k-points, bands at 476 k-points): 15 s on 16 vCPUs (AMD EPYC).", "Together these used 17 vCPU-minutes."]}}